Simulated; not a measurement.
{"formula": "Mg(NO3)2", "space_group": "Pa-3", "property": "orbital make-up of the electronic states", "method": {"name": "r²SCAN, with Löwdin's projections of the states", "program": "our DFT code", "known_error": "In our tests on 61 crystals, our DFT code and VASP agreed within 0.05 eV on a centre and 1 point on a share nine times in ten, but another choice of orbitals often changes a share by 10 to 60% of itself, and typically moves a centre by 0.1 eV, or by 0.3 for an early metal's d and 0.7 for a metal's p."}, "notes": ["Our DFT code projects the states on free atoms' orbitals, made orthogonal by Löwdin's method, and our own script averages over energy, so counts and shares are approximate.", "A shell's centre is the mean energy of the middle 80% of its filled states, over all its element's atoms, and its marks are the means around their 10% and 90% points. Its count includes its share of the bonds, so a formally empty shell has one too.", "What a shell has below the lowest energy that is counted, as in the 2s bands of N, O and F, is left out, so its count can be short.", "Energies are from the valence-band top, and states are counted down to −12 eV. A shell may have gaps between its marks, so its centre is a mean and needn't be a level. Weight in a distant band can pull a mark far out, and the centre too.", "The shares of the highest filled and the lowest empty state are means over any states that are degenerate with them. Those within 0.3 eV can differ, since a flatter band nearby can outweigh that state.", "The rest of the states lies in shells that aren't named, such as most elements' outer s, or in no orbital, as between the atoms. Most metals' empty p shells aren't projected on, so their neighbours' counts and shares take in part of that weight.", "The remaining notes are on the crystal's structure and ground state.", "The gap in r²SCAN is typically 20 to 30% too narrow, by our tests."], "values": {"filled_shells": {"N 2p": {"electrons_per_atom": 1.8, "centre_eV": -7.49, "lower_mark_eV": -8.0, "upper_mark_eV": -7.1}, "O 2p": {"electrons_per_atom": 4.6, "centre_eV": -2.92, "lower_mark_eV": -8.2, "upper_mark_eV": -0.3}}, "shares_within_0.3_eV_of_the_valence_band_top_percent": {"O 2p": 99, "the rest": 1}, "shares_within_0.3_eV_of_the_conduction_band_bottom_percent": {"O 2p": 57, "N 2p": 38, "the rest": 4}, "shares_of_the_highest_filled_state_percent": {"O 2p": 99, "the rest": 1}, "shares_of_the_lowest_empty_state_percent": {"O 2p": 57, "N 2p": 38, "the rest": 5}}, "structure": {"cell": {"a": 7.552}, "sites": [["Mg", "4a", 0, 0, 0], ["N", "8c", 0.3227, 0.3227, 0.3227], ["O", "24d", 0.0617, 0.705, 0.3243]], "relaxed_in": "r²SCAN", "starting_structure": "a calculated one from the Materials Project"}, "ground_state": {"method": "r²SCAN", "program": "our DFT code", "energy_above_hull_meV_per_atom": 0, "magnetic_order": "none"}, "notes_on_the_results": {"notes": ["The remaining notes are on the crystal's structure and ground state.", "An estimate puts this formula's other structure higher. It rests on a stored DFT result in our DFT code's r²SCAN+rVV10, shifted by a fit to the scale of our DFT code's r²SCAN. Only the shift depends on a structure that a learned potential relaxed."]}, "run_times": {"this_property": ["Our DFT code, r²SCAN single point with density of states (36 atoms, 4×4×4 k-mesh, 8×8×8 k-mesh for the density of states): 23 s on 16 vCPUs (AMD EPYC)."]}}